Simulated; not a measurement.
{"formula": "SrZr4(AsO4)6", "space_group": "R-3", "property": "point defect", "of": {"defect": "Li on Sr's site"}, "method": {"name": "r²SCAN supercell at one k-point, searched from several starting structures in PBEsol, corrected for its size, and set against HSE06's band edges", "program": "VASP 6.6.1, with our DFT code for the band edges and the permittivity, and pydefect 0.10.1 for the correction", "known_error": "Twenty-four acceptors' levels were 0.26 eV from measured ones on average, and mostly too deep, and localised holes were up to 0.8 eV too deep; formation energies were 0.5 eV off for Schottky and Frenkel pairs, nearly all in halides, and a like calculation of neutral oxygen vacancies was 0.8 eV off."}, "notes": ["Charges from +3 to −1 were calculated, in a supercell of 105 atoms whose images lie 9.6 Å apart. There, at one mean-value k-point, away from Γ, VASP relaxed 17 defect structures with PBEsol, and then, with r²SCAN, the best at each charge that the defect held. A relaxation stops, often at its first step in the second functional, once it is predicted to gain under 4 meV more in the first or 8 meV in the second, and that gain is counted. One that runs out of steps may have up to 50 meV left. The size correction (after Kumagai and Oba) uses a static permittivity of 9.4 to 12.5 by axis.", "The remaining notes are on the crystal's structure and ground state.", "The gap in r²SCAN is typically 20 to 30% too narrow, by our tests."], "caution": "Some of these results are doubtful; see the notes after them.", "values": {"host_band_gap_eV": 6.4, "stable_charges": null, "transition_levels": [{"charges": "+2/+1", "above_valence_band_eV": null, "below_conduction_band_eV": null}, {"charges": "+1/0", "above_valence_band_eV": null, "below_conduction_band_eV": null}, {"charges": "0/-1", "above_valence_band_eV": 1.53, "below_conduction_band_eV": 4.87, "kind": "hole localised at the defect"}], "formation_energy_with_fermi_level_at_valence_band_top_eV": {"+2": 0.04, "+1": null, "0": 1.88, "-1": 3.41}, "formation_energy_with_fermi_level_in_mid_gap_eV": 0.21, "growth_for_these_energies": {"favours_the_defect": "most", "chemical_potentials_from_elements_at_0_K_eV": {"Li": -3.73, "Sr": -7.39}, "in_equilibrium_with": ["O₂ gas at 1000 K and 1 bar", "solid Zr₂O(AsO₄)₂ (structure by analogy)", "solid ZrAs₂O₇ (structure by analogy)", "solid LiZr₂(AsO₄)₃ from the Materials Project"]}, "unpaired_electrons": {"+2": 1, "+1": 0, "0": 1, "-1": 0}, "capture_of_a_carrier": {"charge_before": 0, "captures": "electron", "zero_phonon_line_eV": 4.87, "relaxation_energy_eV": 1.64, "mean_phonon_energy_meV": 62, "huang_rhys_factor": 26.4, "classical_barrier_to_nonradiative_capture_eV": 1.58, "emission_peak_if_radiative_eV": 3.23, "emission_width_at_300_K_eV": 0.83}}, "structure": {"cell": {"a": 8.992, "c": 24.056}, "sites": [["Sr", "3a", 0, 0, 0], ["Zr", "6c", 0, 0, 0.1469], ["Zr", "6c", 0, 0, 0.3561], ["As", "18f", 0.0073, 0.287, 0.7477], ["O", "18f", 0.0131, 0.1811, 0.0862], ["O", "18f", 0.0019, 0.8111, 0.192], ["O", "18f", 0.0727, 0.2191, 0.4016], ["O", "18f", 0.0805, 0.216, 0.696]], "relaxed_in": "r²SCAN", "starting_structure": "a calculated one from the Materials Project"}, "ground_state": {"method": "r²SCAN", "program": "our DFT code", "energy_above_hull_meV_per_atom": 0, "magnetic_order": "none"}, "notes_on_the_results": {"notes": ["Aligned by the mean electrostatic potential, HSE06's valence-band top lies 0.81 eV below r²SCAN's, and its conduction-band bottom 0.44 eV above r²SCAN's, whose gap is 5.15 eV with the supercell's settings. Unless it is said below, a deep level stays put while those edges move, so its depth changes by that edge's shift.", "The charges' crossing (+2/−1) lies 1.12 eV above the valence-band top. At the level (0/−1) the hole is localised on a single O (one with 1 As and 1 Zr neighbours). Its energy is taken from the orbital that it empties, in the distorted cell with that orbital filled, since r²SCAN would spread it out, and moves with the valence-band top from r²SCAN to HSE06.", "At a charge of −1, it has 5 O at 2.04 to 2.67 Å, where Sr had 6 O at 2.60 Å (of which 3 O are now 3.77 to 4.15 Å away), and lies 1.9 Å off the site. At a charge of +2, with one unpaired electron and 92% of the atoms' spin on two O, it has 4 O at 2.07 to 2.24 Å, where Sr had 6 O at 2.60 Å (of which 4 O are now 3.37 to 4.46 Å away), and lies 2.2 Å off the site, and one O atom has moved 1.7 Å off its site, and two O have formed a bond of 1.36 Å. At a charge of 0 the defect has the localised hole. 82% of its orbital is on one O. The O's bond to As, of 1.67 Å, lengthens by 0.09 Å, and its bond to Zr, of 2.05 Å, lengthens by 0.32 Å. The O moves 0.20 Å relative to those neighbours.", "At a charge of +1 it or the atoms near it can rearrange, but the best such structure that was found misses being stable by 0.51 eV where it comes nearest: it has 5 O at 2.05 to 2.79 Å, where Sr had 6 O at 2.60 Å (of which 1 O is now 3.05 Å away), and lies 0.5 Å off the site, and one O atom has moved 1.5 Å off its site, and two O have formed a bond of 1.51 Å.", "At a charge of 0 the defect can capture an electron from the conduction-band bottom, which frees 4.87 eV. The atoms then move, by 3.2 amu^½ Å in mass-weighted distance, and give 1.64 eV to phonons, so the emission peaks at 3.23 eV. Of that relaxation, 0.39 eV is the correction for the cell's size, mostly for the ions' polarisation beyond it. The motion and its forces are only those within the cell. By the forces that set off that motion, the phonons' mean energy is 62 meV, and so the Huang–Rhys factor is 26. That makes the band 0.75 eV wide at half its height in the cold, and 0.83 eV at 300 K. The two states' parabolas cross 1.6 eV up, which is the classical barrier to capture without light. Any error in HSE06's gap passes into these energies. Stiff modes rule the phonons' mean energy, so the Huang–Rhys factor is a lower bound. The electron is taken from its band's edge, though by this method it first traps itself in this crystal, by 1.47 eV, which would lower the zero-phonon line by as much. In our tests in GaN, this method's emission peaks were 0.15 to 0.9 eV too low.", "The closed shell at a charge of +1 came out unstable beside a stable open one, from whose structure it wasn't started. So a lower form or spin of it may have been missed, and its energy and levels aren't settled. By this method a hole also traps itself in the perfect crystal, by 1.08 eV, so no more than the rest of its depth binds it to the defect.", "These numbers aren't settled, and are only for information. The charges that came out stable are +2, 0 and −1. With the Fermi level at the valence-band top, the formation energy came out at 1.47 eV at a charge of +1. Counted from the valence-band top, the runs put the level (+2/0) at 0.92 eV.", "O₂ is taken as no richer than at 1000 K and 1 bar, and all else is at 0 K. With the Fermi level less than 3.00 eV below the conduction-band bottom its energy is below zero, so it would form until it had pushed the Fermi level back.", "At a charge of +2 it has moved so far that it is really an interstitial beside a vacancy. Only the nearest neighbours are listed, so longer bonds may be left out. HSE06 often makes so wide a gap too narrow, by a few tenths of an eV or, in the widest, by over 2 eV, so levels may lie further from one edge or both than is given, and one just inside the true gap may be missed. The edges' error also passes into the formation energies of charged states, and of those with a shallow or localised carrier."]}, "run_times": {"this_property": ["Our DFT code, r²SCAN single point (35 atoms, 16 k-points): 10 s on 4 vCPUs (AMD EPYC).", "Our DFT code, HSE06 single point with band energies (35 atoms, 16 k-points, bands at 2 k-points): 2.6 min on 16 vCPUs (AMD EPYC).", "Our DFT code, r²SCAN single point with band energies (35 atoms, 50 k-points, bands at 4 k-points): 12 s on 16 vCPUs (AMD EPYC).", "Our DFT code, r²SCAN DFPT Γ-point phonons, permittivity and Born charges with their ground state (35 atoms, 16 k-points, further k-points of its own for the field's response): 83 s on 16 vCPUs (AMD EPYC).", "pydefect, finite-size charge corrections, 30 runs: 2 to 4 s each on 4 vCPUs (AMD EPYC), summing to 85 s.", "Its runs, timed or not, include those on the perfect crystal, and any on an element, but not those behind its hull of competing phases."]}}